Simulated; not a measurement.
{"formula": "Ca3BeON2", "space_group": "P4/mmm", "property": "relaxed structure and formation energy", "method": {"name": "r²SCAN", "program": "dft", "known_error": "On compounds other than oxides and halides in our tests, it missed measured formation enthalpies by 0.06 eV per atom and volumes by 1.6% on average. Its competing phases and elements may have used any of our builds. Put on one zero, their energies agreed within 0.13 meV per atom in nine of ten, but about one magnetic run in fifty ended in another state."}, "notes": ["A learned potential took the relaxation's first steps, and DFT finished it. No distortion of lower symmetry was looked for, except any that an order of spins or orbitals brings, so the crystal may be unstable against one.", "The hull is built from a list of measured and predicted phases of these elements, in the same method. Most of those were relaxed by a learned potential and then loosely by DFT, which in a few left the potential's cell as it was.", "A label such as Ca1 counts that element's sites, in the structure's order.", "The formation energy is relative to fcc Ca, hcp Be, O₂ molecules and N₂ molecules.", "Our list of phases has no other structure of this formula, so none was compared.", "The gap in r²SCAN is typically 20 to 30% too narrow, by our tests."], "structure": {"cell": {"a": 3.504, "c": 8.109}, "sites": [["Ca", "1a", 0, 0, 0], ["Ca", "2h", 0.5, 0.5, 0.2826], ["Be", "1b", 0, 0, 0.5], ["O", "1c", 0.5, 0.5, 0], ["N", "2g", 0, 0, 0.3106]], "relaxed_in": "r²SCAN", "before_relaxation": {"source": "a calculated one, made by putting other elements into a structure from the Materials Project or the Crystallography Open Database and relaxing it with the learned potential PET-OMat", "space_group": "P4/mmm", "cell": {"a": 3.525, "c": 8.184}, "sites": [["Ca", "1a", 0, 0, 0], ["Ca", "2h", 0.5, 0.5, 0.2831], ["Be", "1b", 0, 0, 0.5], ["O", "1c", 0.5, 0.5, 0], ["N", "2g", 0, 0, 0.3107]]}}, "values": {"formation_energy_eV_per_atom": -1.728, "energy_above_hull_meV_per_atom": 10, "cohesive_energy_eV_per_atom": 4.94, "band_gap_eV": 1.73, "gap_is_direct": false, "least_direct_gap_eV": 1.81, "density_g_per_cm3": 2.89, "volume_Å3_per_atom": 14.22, "magnetic_order": "none", "dimensions_of_bonding": 3, "is_polar": false, "nearest_neighbours_Å": {"Be–N": 1.54, "Ca–O": 2.29}, "neighbours": {"Ca1": "4 O at 2.48 Å and 2 N at 2.52 Å [CaO₄N₂ octahedron]", "Ca2": "1 O at 2.29 Å and 4 N at 2.49 Å [CaON₄ square pyramid]", "Be": "2 N at 1.54 Å (180° apart)", "O": "6 Ca (2 at 2.29 and 4 at 2.48 Å)", "N": "1 Be at 1.54 Å and 5 Ca (4 at 2.49 and 1 at 2.52 Å)"}, "shortest_distances_of_other_pairs_Å": {"Ca–Be": 3.04, "Ca–Ca": 3.38, "Be–Be": 3.5}, "lowest_mixture_of_other_formulas": [{"formula": "Ca2BeN2", "space_group": "I4/mmm", "share_of_atoms": 0.714, "formation_energy_eV_per_atom": -1.145, "structure_is_by_analogy": true}, {"formula": "CaO", "space_group": "Fm-3m", "share_of_atoms": 0.286, "formation_energy_eV_per_atom": -3.219, "structure_is_from": "the Materials Project"}], "energy_above_that_mixture_meV_per_atom": 10}, "notes_on_the_results": {"notes": ["Through its 4 O and 2 N, Ca1 shares edges with 12 Ca, and corners with 4 Ca (Ca–O–Ca 180°). Through its 1 O and 4 N, Ca2 shares edges with 8 Ca, and corners with 5 Ca (Ca–O/N–Ca 170 to 180°). That count leaves out Be.", "No moments survive from a start with parallel spins.", "The band gap is indirect, from Z to Γ. The least direct gap lies at Γ."]}, "run_times": {"relaxation_and_ground_state": ["r²SCAN single point, 2 runs (7 atoms): 5 s (384 k-points) and 7 s (100 k-points, spin-polarised) on 4 vCPUs.", "r²SCAN relaxation (7 atoms, 100 k-points, 5 steps): 6 s on 4 vCPUs (Intel Xeon 6975P-C).", "r²SCAN single point with band energies, 2 runs (7 atoms, 100 k-points): 6 s (bands at 73 k-points) and 11 s (bands at 6 k-points) on 4 vCPUs.", "Together these used 2.3 vCPU-minutes."]}}